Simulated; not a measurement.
{"formula": "Nb2FePt", "space_group": "P4/mmm", "property": "magnetic ground state among collinear orders", "method": {"name": "r²SCAN", "program": "dft", "known_error": "On metals of V to Ni other than oxides and halides in our tests, it told rightly whether a magnet has a net moment or is an antiferromagnet in 82 of 96, made strong magnets' net moments 14% too large on average, and gave moments to 13 of 22 that have no magnetic order. Its competing phases and elements may have used any of our builds. Put on one zero, their energies agreed within 0.13 meV per atom in nine of ten, but about one magnetic run in fifty ended in another state."}, "notes": ["The moments are spins alone, and a site's is that within a sphere whose radius is about 0.4 of its atom's shortest bond.", "The values with spin–orbit coupling rest on a further run, with no atom moved and the spins started along c. All the others leave it out.", "The polarisation is averaged over about 0.1 eV.", "Moments that are too large can reverse the polarisation's sign, as they do in iron.", "r²SCAN puts the magnetic metals Cr, Fe and Co too low in energy beside many of their compounds, so one that has been made can seem unstable, most of all where that element is among its competing phases.", "In our tests r²SCAN made most magnetic metals' net moments too large, a few by over half. A weak moment can be several times too large, and even a large one may not be real."], "caution": "Some of these results are doubtful; see the notes after them.", "values": {"magnetic_order": "ferromagnetic", "kind_of_order_is_decided_in_this_method": false, "net_moment_μB_per_formula_unit": 1.43, "magnetisation_T": 0.27, "site_moments_μB": {"Nb": -0.12, "Fe": 1.93, "Pt": -0.06}, "spin_polarisation_at_fermi_level_percent": 28, "with_spin_orbit": {"sizes_of_spin_moments_μB": {"Fe": 1.93}, "net_spin_moment_μB_per_formula_unit": 1.43}, "without_it_on_the_same_k_points": {"sizes_of_spin_moments_μB": {"Fe": 1.93}, "net_spin_moment_μB_per_formula_unit": 1.43}, "list_of_orders": [{"order": "parallel spins", "energy_meV_per_magnetic_atom": 0}, {"order": "spins opposed in all of the Fe–Fe pairs at 2.88 Å and none at 7.45 Å", "energy_meV_per_magnetic_atom": 2.8}, {"order": "spins opposed in all of the Fe–Fe pairs at 2.88 Å and all at 7.45 Å", "energy_meV_per_magnetic_atom": 2.9}, {"order": "spins opposed in half of the Fe–Fe pairs at 2.88 Å and none at 7.45 Å", "energy_meV_per_magnetic_atom": 3.3}]}, "structure": {"cell": {"a": 2.882, "c": 7.438}, "sites": [["Nb", "2g", 0, 0, 0.2265], ["Fe", "1c", 0.5, 0.5, 0], ["Pt", "1d", 0.5, 0.5, 0.5]], "relaxed_in": "r²SCAN", "starting_structure": "a calculated one from the Alexandria database"}, "ground_state": {"method": "r²SCAN", "program": "dft", "energy_above_hull_meV_per_atom": 146}, "notes_on_the_results": {"notes": ["By their coarse meshes of k-points, the list's energies can be several meV off.", "The magnetic order is undecided, since the lowest states are too close to rank with confidence. One of them has opposed spins and no net moment, and the values are for another.", "This is the lowest state found from 14 collinear starts. The list's distances and energies, per Fe, are from rougher runs with fewer k-points, on the structure relaxed from parallel spins. With the two compared states relaxed and with the full k-points, the best other state (spins opposed in half of the pairs at 2.88 Å and none at 7.45 Å) lies within 0.1 meV per Fe of it. The list leaves out further states, from +8.4 up."]}}